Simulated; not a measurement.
{"formula": "Ti5Nb5As6", "space_group": "Amm2", "property": "electric field gradients and quadrupole couplings", "method": {"name": "r²SCAN", "program": "dft", "known_error": "In our tests on 74 crystals, 83 quadrupole couplings of various elements lay typically 10% from the measured ones, and within 25% four times in five, though small ones can be far off."}, "notes": ["The gradients are for atoms at rest. Vzz is the tensor's principal value of largest size. A coupling is the size of eQVzz/h, for the isotope's tabulated quadrupole moment Q (Stone, IAEA, INDC(NDS)-0833, 2021). A site's number counts its element's sites in the structure's order."], "caution": "Some of these results are doubtful; see the notes after them.", "values": {"sites": {"Ti1": {"Vzz_1e21_V_per_m2": 1.81, "asymmetry": 0.28, "isotope": "49Ti", "quadrupole_coupling_size_MHz": 10.8, "highest_NQR_line_MHz": 2.29}, "Ti2": {"Vzz_1e21_V_per_m2": -2.26, "asymmetry": 0.33, "isotope": "49Ti", "quadrupole_coupling_size_MHz": 13.5, "highest_NQR_line_MHz": 2.86}, "Nb1": {"Vzz_1e21_V_per_m2": 4.85, "asymmetry": 0.65, "isotope": "93Nb", "quadrupole_coupling_size_MHz": 37.5, "highest_NQR_line_MHz": 6.04}, "Nb2": {"Vzz_1e21_V_per_m2": -3.13, "asymmetry": 0.82, "isotope": "93Nb", "quadrupole_coupling_size_MHz": 24.2, "highest_NQR_line_MHz": 3.81}, "Nb3": {"Vzz_1e21_V_per_m2": 4.31, "asymmetry": 0.5, "isotope": "93Nb", "quadrupole_coupling_size_MHz": 33.4, "highest_NQR_line_MHz": 5.45}, "As1": {"Vzz_1e21_V_per_m2": 9.31, "asymmetry": 0.28, "Vzz_axis": "along a", "isotope": "75As", "quadrupole_coupling_size_MHz": 70.0, "highest_NQR_line_MHz": 35.5}, "As2": {"Vzz_1e21_V_per_m2": 7.09, "asymmetry": 0.95, "Vzz_axis": "along a", "isotope": "75As", "quadrupole_coupling_size_MHz": 53.4, "highest_NQR_line_MHz": 30.4}, "As3": {"Vzz_1e21_V_per_m2": 8.66, "asymmetry": 0.41, "Vzz_axis": "along a", "isotope": "75As", "quadrupole_coupling_size_MHz": 65.1, "highest_NQR_line_MHz": 33.5}, "As4": {"Vzz_1e21_V_per_m2": -7.82, "asymmetry": 0.82, "Vzz_axis": "at 52° to its shortest bond (to Nb)", "isotope": "75As", "quadrupole_coupling_size_MHz": 58.8, "highest_NQR_line_MHz": 32.5}}}, "structure": {"cell": {"a": 5.18, "b": 13.062, "c": 7.619}, "sites": [["Ti", "2a", 0, 0, 0], ["Ti", "8f", 0.2467, 0.1674, 0.2337], ["Nb", "2b", 0.5, 0, 0.4991], ["Nb", "4d", 0, 0.133, 0.6003], ["Nb", "4e", 0.5, 0.1084, 0.8431], ["As", "2a", 0, 0, 0.3472], ["As", "2b", 0.5, 0, 0.1342], ["As", "4d", 0, 0.1882, 0.9256], ["As", "4e", 0.5, 0.2012, 0.5318]], "relaxed_in": "r²SCAN", "starting_structure": "a calculated one from the Alexandria database"}, "ground_state": {"method": "r²SCAN", "program": "dft", "energy_above_hull_meV_per_atom": 58, "magnetic_order": "none"}, "notes_on_the_results": {"notes": ["By Löwdin's projections, As1's p orbital along the axis of Vzz holds 1.19 electrons, and the two across it 1.28 each on average; As3's p orbital along the axis of Vzz holds 1.21 electrons, and the two across it 1.28 each on average; As4's p orbital along the axis of Vzz holds 1.31 electrons, and the two across it 1.22 each on average. These counts move charge from anions to cations, so they compare only between sites with like neighbours, and to about 0.03 electron. In our tests an imbalance of under 0.2 electron followed the gradient poorly.", "At Ti1, Ti2, Nb1, Nb2 and Nb3, a coarser mesh of k-points may change the gradient by up to a quarter, or by 0.04 × 10²¹ V/m² where it is small.", "Where the asymmetry is near 1, Vzz's sign and axis say little."]}, "run_times": {"this_property": ["r²SCAN single point with electric field gradients, 2 runs (16 atoms): 30 s (360 k-points) and 70 s (720 k-points) on 16 vCPUs (Intel Xeon).", "r²SCAN single point (16 atoms, 360 k-points): 23 s on 16 vCPUs (AMD EPYC).", "Together these used 33 vCPU-minutes."]}}